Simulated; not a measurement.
{"formula": "Rb2BaCr2O8", "space_group": "R-3m", "property": "elastic stiffness", "method": {"name": "r²SCAN, from the stresses under strains of about 1% with the atoms relaxed, at 0 K", "program": "dft", "known_error": "In our tests of r²SCAN on semiconductors and insulators without moments, the bulk modulus was typically 6% from the measured one (167 crystals), and the shear modulus 4%, mostly too high (57)."}, "notes": ["The constants are the independent ones, in Voigt's notation, with x along a and y in the plane of a and b.", "The first three moduli are a polycrystal's, as Hill's means of Reuss's and Voigt's bounds, and they give the sound speeds and the Debye temperature. The hydrostatic bulk modulus is a single crystal's, in the limit of zero pressure. The minimum conductivity is Cahill's estimate of what vibrations alone would carry in the same solid fully disordered, at high temperature, and isn't the crystal's.", "An elastically stable crystal can still have unstable vibrations.", "The remaining notes are on the crystal's structure and ground state.", "In a chromate or an alkali metal's vanadate, the gap in r²SCAN can be too wide, as four were by 15 to 23% in our tests."], "structure": {"cell": {"a": 5.788, "c": 22.318}, "sites": [["Rb", "6c", 0, 0, 0.2007], ["Ba", "3a", 0, 0, 0], ["Cr", "6c", 0, 0, 0.4027], ["O", "6c", 0, 0, 0.3295], ["O", "18h", 0.1548, 0.8452, 0.5731]], "relaxed_in": "r²SCAN", "starting_structure": "a calculated one from the Materials Cloud three-dimensional crystals database, as copied in the data set Massive Atomic Diversity"}, "values": {"bulk_modulus_GPa": 40.5, "shear_modulus_GPa": 17.7, "young_modulus_GPa": 46.2, "poisson_ratio": 0.31, "elastically_stable": true, "elastic_constants_GPa": {"C11": 60.3, "C12": 33.6, "C13": 26.6, "C33": 70.1, "C44": 21.5, "C14": -1.5}, "density_g_per_cm3": 4.16, "hydrostatic_bulk_modulus_GPa": 40.5, "bulk_modulus_bounds_GPa": [40.5, 40.5], "shear_modulus_bounds_GPa": [17.1, 18.2], "universal_anisotropy_index": 0.31, "bulk_over_shear_modulus": 2.29, "young_moduli_along_x_y_z_GPa": [39.0, 39.0, 55.0], "linear_compressibilities_along_x_y_z_per_TPa": [8.42, 8.42, 7.88], "longitudinal_sound_speed_km_per_s": 3.92, "transverse_sound_speed_km_per_s": 2.06, "mean_sound_speed_km_per_s": 2.3, "debye_temperature_K": 269, "minimum_lattice_thermal_conductivity_W_per_m_K": 0.69}, "ground_state": {"method": "r²SCAN", "program": "dft", "energy_above_hull_meV_per_atom": 0, "magnetic_order": "none"}, "run_times": {"this_property": ["r²SCAN relaxation in a fixed cell for the elastic constants, 5 runs (13 atoms, 108 k-points): from 6 s (2 steps) to 18 s (6 steps) on 16 vCPUs (AMD EPYC), summing to 72 s."]}}